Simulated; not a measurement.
{"formula": "Sr10CoFe4Mo5O30", "space_group": "P1", "property": "electric field gradients and quadrupole couplings", "method": {"name": "r²SCAN+U (U = 2.3 eV on Co, 2.5 eV on Fe and 2.7 eV on Mo)", "program": "dft", "known_error": "In our tests on 74 crystals, none a known magnet or with a U, 83 quadrupole couplings lay typically 10% from the measured ones, but small ones can be far off, and in four salts with nearly degenerate d orbitals Fe's Mössbauer splittings were mostly 1.6 to 3 times too large."}, "notes": ["The gradients are for atoms at rest. Vzz is the tensor's principal value of largest size. A coupling is the size of eQVzz/h, for the isotope's tabulated quadrupole moment Q (Stone, IAEA, INDC(NDS)-0833, 2021). A site's number counts its element's sites in the structure's order.", "The gradients are those of the magnetic state, whose order, uneven filling of the orbitals or slight distortion can give a site a gradient or an asymmetry that the structure's symmetry forbids. Where it makes a site's atoms differ, the largest is given. An NQR line leaves out the hyperfine field of that order, which would split it.", "The remaining notes are on the crystal's structure and ground state.", "The crystal's structure is within 0.1 Å of space group P-1.", "In our tests on oxides, the gap in r²SCAN with a U missed measured ones by 0.5 eV on average, and was about as often too wide as too narrow.", "r²SCAN+U can choose the wrong magnetic order, or give one to a crystal that really has none.", "With a U, an order of the d orbitals can distort a crystal far more than it really does."], "caution": "Some of these results are doubtful; see the notes after them.", "values": {"sites": {"Sr1": {"Vzz_1e21_V_per_m2": -2.77, "asymmetry": 0.7, "isotope": "87Sr", "quadrupole_coupling_size_MHz": 20.4, "highest_NQR_line_MHz": 3.27}, "Sr2": {"Vzz_1e21_V_per_m2": -3.19, "asymmetry": 0.38, "isotope": "87Sr", "quadrupole_coupling_size_MHz": 23.5, "highest_NQR_line_MHz": 3.87}, "Sr3": {"Vzz_1e21_V_per_m2": -2.73, "asymmetry": 0.47, "isotope": "87Sr", "quadrupole_coupling_size_MHz": 20.1, "highest_NQR_line_MHz": 3.3}, "Sr4": {"Vzz_1e21_V_per_m2": -3.07, "asymmetry": 0.35, "isotope": "87Sr", "quadrupole_coupling_size_MHz": 22.6, "highest_NQR_line_MHz": 3.73}, "Sr5": {"Vzz_1e21_V_per_m2": -3.04, "asymmetry": 0.25, "isotope": "87Sr", "quadrupole_coupling_size_MHz": 22.4, "highest_NQR_line_MHz": 3.72}, "Sr6": {"Vzz_1e21_V_per_m2": -2.44, "asymmetry": 0.65, "isotope": "87Sr", "quadrupole_coupling_size_MHz": 18.0, "highest_NQR_line_MHz": 2.89}, "Sr7": {"Vzz_1e21_V_per_m2": -3.0, "asymmetry": 0.56, "isotope": "87Sr", "quadrupole_coupling_size_MHz": 22.1, "highest_NQR_line_MHz": 3.6}, "Sr8": {"Vzz_1e21_V_per_m2": -3.07, "asymmetry": 0.52, "isotope": "87Sr", "quadrupole_coupling_size_MHz": 22.6, "highest_NQR_line_MHz": 3.69}, "Sr9": {"Vzz_1e21_V_per_m2": -2.58, "asymmetry": 0.7, "isotope": "87Sr", "quadrupole_coupling_size_MHz": 19.0, "highest_NQR_line_MHz": 3.04}, "Sr10": {"Vzz_1e21_V_per_m2": -2.39, "asymmetry": 0.68, "isotope": "87Sr", "quadrupole_coupling_size_MHz": 17.6, "highest_NQR_line_MHz": 2.82}, "Co": {"Vzz_1e21_V_per_m2": 10.1, "asymmetry": 0.27, "Vzz_axis": "at 53° to its shortest bond (to O)", "isotope": "59Co", "quadrupole_coupling_size_MHz": 102, "highest_NQR_line_MHz": 21.8}, "Fe1": {"Vzz_1e21_V_per_m2": 13.3, "asymmetry": 0.04}, "Fe2": {"Vzz_1e21_V_per_m2": 13.8, "asymmetry": 0.08}, "Fe3": {"Vzz_1e21_V_per_m2": 13.7, "asymmetry": 0.06}, "Fe4": {"Vzz_1e21_V_per_m2": 14.2, "asymmetry": 0.05}, "Mo1": {"Vzz_1e21_V_per_m2": 2.25, "asymmetry": 0.72, "isotope": "95Mo", "quadrupole_coupling_size_MHz": 1.2, "highest_NQR_line_MHz": 0.332}, "Mo2": {"Vzz_1e21_V_per_m2": 4.9, "asymmetry": 0.27, "isotope": "95Mo", "quadrupole_coupling_size_MHz": 2.61, "highest_NQR_line_MHz": 0.772}, "Mo3": {"Vzz_1e21_V_per_m2": -2.57, "asymmetry": 0.62, "isotope": "95Mo", "quadrupole_coupling_size_MHz": 1.37, "highest_NQR_line_MHz": 0.385}, "Mo4": {"Vzz_1e21_V_per_m2": 1.72, "asymmetry": 0.93, "isotope": "95Mo", "quadrupole_coupling_size_MHz": 0.913, "highest_NQR_line_MHz": 0.244}, "Mo5": {"Vzz_1e21_V_per_m2": 0.74, "asymmetry": 0.2, "isotope": "95Mo", "quadrupole_coupling_size_MHz": 0.392, "highest_NQR_line_MHz": 0.117}, "O1": {"Vzz_1e21_V_per_m2": 1.73, "asymmetry": 0.63, "isotope": "17O", "quadrupole_coupling_size_MHz": 1.07, "highest_NQR_line_MHz": 0.301}, "O2": {"Vzz_1e21_V_per_m2": 2.59, "asymmetry": 0.38, "isotope": "17O", "quadrupole_coupling_size_MHz": 1.61, "highest_NQR_line_MHz": 0.469}, "O3": {"Vzz_1e21_V_per_m2": 2.82, "asymmetry": 0.37, "isotope": "17O", "quadrupole_coupling_size_MHz": 1.75, "highest_NQR_line_MHz": 0.511}, "O4": {"Vzz_1e21_V_per_m2": 2.69, "asymmetry": 0.03, "isotope": "17O", "quadrupole_coupling_size_MHz": 1.66, "highest_NQR_line_MHz": 0.499}, "O5": {"Vzz_1e21_V_per_m2": 3.08, "asymmetry": 0.04, "isotope": "17O", "quadrupole_coupling_size_MHz": 1.91, "highest_NQR_line_MHz": 0.571}, "O6": {"Vzz_1e21_V_per_m2": 2.09, "asymmetry": 0.3, "isotope": "17O", "quadrupole_coupling_size_MHz": 1.29, "highest_NQR_line_MHz": 0.381}, "O7": {"Vzz_1e21_V_per_m2": 1.55, "asymmetry": 0.99, "isotope": "17O", "quadrupole_coupling_size_MHz": 0.958, "highest_NQR_line_MHz": 0.254}, "O8": {"Vzz_1e21_V_per_m2": 1.8, "asymmetry": 0.83, "isotope": "17O", "quadrupole_coupling_size_MHz": 1.12, "highest_NQR_line_MHz": 0.304}, "O9": {"Vzz_1e21_V_per_m2": -1.81, "asymmetry": 0.56, "isotope": "17O", "quadrupole_coupling_size_MHz": 1.12, "highest_NQR_line_MHz": 0.318}, "O10": {"Vzz_1e21_V_per_m2": 2.83, "asymmetry": 0.12, "isotope": "17O", "quadrupole_coupling_size_MHz": 1.75, "highest_NQR_line_MHz": 0.524}, "O11": {"Vzz_1e21_V_per_m2": 1.57, "asymmetry": 0.23, "isotope": "17O", "quadrupole_coupling_size_MHz": 0.969, "highest_NQR_line_MHz": 0.288}, "O12": {"Vzz_1e21_V_per_m2": 1.84, "asymmetry": 0.13, "isotope": "17O", "quadrupole_coupling_size_MHz": 1.14, "highest_NQR_line_MHz": 0.34}, "O13": {"Vzz_1e21_V_per_m2": 2.85, "asymmetry": 0.07, "isotope": "17O", "quadrupole_coupling_size_MHz": 1.77, "highest_NQR_line_MHz": 0.529}, "O14": {"Vzz_1e21_V_per_m2": 2.13, "asymmetry": 0.66, "isotope": "17O", "quadrupole_coupling_size_MHz": 1.32, "highest_NQR_line_MHz": 0.368}, "O15": {"Vzz_1e21_V_per_m2": 2.45, "asymmetry": 0.52, "isotope": "17O", "quadrupole_coupling_size_MHz": 1.52, "highest_NQR_line_MHz": 0.434}, "O16": {"Vzz_1e21_V_per_m2": 1.46, "asymmetry": 1.0, "isotope": "17O", "quadrupole_coupling_size_MHz": 0.902, "highest_NQR_line_MHz": 0.239}, "O17": {"Vzz_1e21_V_per_m2": 1.61, "asymmetry": 0.55, "isotope": "17O", "quadrupole_coupling_size_MHz": 0.999, "highest_NQR_line_MHz": 0.285}, "O18": {"Vzz_1e21_V_per_m2": 3.05, "asymmetry": 0.07, "isotope": "17O", "quadrupole_coupling_size_MHz": 1.89, "highest_NQR_line_MHz": 0.566}, "O19": {"Vzz_1e21_V_per_m2": 2.43, "asymmetry": 0.17, "isotope": "17O", "quadrupole_coupling_size_MHz": 1.5, "highest_NQR_line_MHz": 0.449}, "O20": {"Vzz_1e21_V_per_m2": 2.54, "asymmetry": 0.39, "isotope": "17O", "quadrupole_coupling_size_MHz": 1.57, "highest_NQR_line_MHz": 0.459}, "O21": {"Vzz_1e21_V_per_m2": 2.83, "asymmetry": 0.38, "isotope": "17O", "quadrupole_coupling_size_MHz": 1.75, "highest_NQR_line_MHz": 0.513}, "O22": {"Vzz_1e21_V_per_m2": 1.9, "asymmetry": 0.57, "isotope": "17O", "quadrupole_coupling_size_MHz": 1.18, "highest_NQR_line_MHz": 0.334}, "O23": {"Vzz_1e21_V_per_m2": 2.35, "asymmetry": 0.07, "isotope": "17O", "quadrupole_coupling_size_MHz": 1.45, "highest_NQR_line_MHz": 0.435}, "O24": {"Vzz_1e21_V_per_m2": 1.5, "asymmetry": 0.43, "isotope": "17O", "quadrupole_coupling_size_MHz": 0.931, "highest_NQR_line_MHz": 0.27}, "O25": {"Vzz_1e21_V_per_m2": 1.95, "asymmetry": 0.3, "isotope": "17O", "quadrupole_coupling_size_MHz": 1.21, "highest_NQR_line_MHz": 0.356}, "O26": {"Vzz_1e21_V_per_m2": 1.98, "asymmetry": 0.71, "isotope": "17O", "quadrupole_coupling_size_MHz": 1.23, "highest_NQR_line_MHz": 0.341}, "O27": {"Vzz_1e21_V_per_m2": 1.48, "asymmetry": 0.98, "isotope": "17O", "quadrupole_coupling_size_MHz": 0.916, "highest_NQR_line_MHz": 0.243}, "O28": {"Vzz_1e21_V_per_m2": 1.87, "asymmetry": 0.33, "isotope": "17O", "quadrupole_coupling_size_MHz": 1.15, "highest_NQR_line_MHz": 0.339}, "O29": {"Vzz_1e21_V_per_m2": 1.64, "asymmetry": 0.2, "isotope": "17O", "quadrupole_coupling_size_MHz": 1.01, "highest_NQR_line_MHz": 0.301}, "O30": {"Vzz_1e21_V_per_m2": 1.84, "asymmetry": 0.19, "isotope": "17O", "quadrupole_coupling_size_MHz": 1.14, "highest_NQR_line_MHz": 0.34}}}, "structure": {"cell": {"a": 7.979, "b": 9.661, "c": 9.689, "alpha": 80.16, "beta": 66.11, "gamma": 65.98}, "sites": [["Sr", "1a", 0, 0, 0], ["Sr", "1a", 0.0934, 0.6023, 0.2015], ["Sr", "1a", 0.1986, 0.1994, 0.397], ["Sr", "1a", 0.2961, 0.7987, 0.6029], ["Sr", "1a", 0.3965, 0.4008, 0.7959], ["Sr", "1a", 0.4912, 0.0024, 0.0014], ["Sr", "1a", 0.5978, 0.6002, 0.1965], ["Sr", "1a", 0.6947, 0.1991, 0.3998], ["Sr", "1a", 0.7964, 0.7992, 0.599], ["Sr", "1a", 0.8918, 0.4023, 0.7999], ["Co", "1a", 0.4455, 0.7008, 0.8991], ["Fe", "1a", 0.0454, 0.3005, 0.0994], ["Fe", "1a", 0.2462, 0.4996, 0.4993], ["Fe", "1a", 0.6448, 0.901, 0.3004], ["Fe", "1a", 0.8461, 0.0996, 0.6992], ["Mo", "1a", 0.1473, 0.8993, 0.2998], ["Mo", "1a", 0.345, 0.1003, 0.6998], ["Mo", "1a", 0.5452, 0.3016, 0.0983], ["Mo", "1a", 0.7463, 0.4999, 0.4988], ["Mo", "1a", 0.9445, 0.701, 0.9002], ["O", "1a", 0.0127, 0.9705, 0.5026], ["O", "1a", 0.0372, 0.4923, 0.9698], ["O", "1a", 0.0547, 0.1082, 0.2257], ["O", "1a", 0.0854, 0.6268, 0.6925], ["O", "1a", 0.1065, 0.079, 0.7114], ["O", "1a", 0.1794, 0.7193, 0.8895], ["O", "1a", 0.2125, 0.1689, 0.9037], ["O", "1a", 0.2373, 0.6965, 0.3676], ["O", "1a", 0.2554, 0.3035, 0.6315], ["O", "1a", 0.2823, 0.8311, 0.0925], ["O", "1a", 0.312, 0.28, 0.1109], ["O", "1a", 0.3789, 0.9242, 0.2868], ["O", "1a", 0.4081, 0.3707, 0.3081], ["O", "1a", 0.4349, 0.8957, 0.7695], ["O", "1a", 0.4545, 0.5056, 0.0306], ["O", "1a", 0.4778, 0.0327, 0.4959], ["O", "1a", 0.5121, 0.4811, 0.5087], ["O", "1a", 0.5849, 0.1187, 0.6896], ["O", "1a", 0.6079, 0.5732, 0.7035], ["O", "1a", 0.6362, 0.0951, 0.1726], ["O", "1a", 0.6543, 0.7097, 0.4276], ["O", "1a", 0.6786, 0.2302, 0.8961], ["O", "1a", 0.7146, 0.6765, 0.9071], ["O", "1a", 0.7777, 0.321, 0.0905], ["O", "1a", 0.8118, 0.7672, 0.1035], ["O", "1a", 0.8368, 0.2972, 0.5697], ["O", "1a", 0.855, 0.9014, 0.8279], ["O", "1a", 0.8794, 0.4348, 0.2943], ["O", "1a", 0.9124, 0.8827, 0.3075], ["O", "1a", 0.9779, 0.5226, 0.4911]], "relaxed_in": "r²SCAN+U (U = 2.3 eV on Co, 2.5 eV on Fe and 2.7 eV on Mo)", "starting_structure": "a calculated one from the Materials Project"}, "ground_state": {"method": "r²SCAN+U", "program": "dft", "energy_above_hull_meV_per_atom": 11, "magnetic_order": "ferrimagnetic"}, "notes_on_the_results": {"notes": ["By Löwdin's projections, Co's d orbitals hold 7.20 electrons, and dxy + dx²−y² − (dxz + dyz)/2 − dz² is +0.37, with z along the axis of Vzz. These counts move charge from anions to cations, so they compare only between sites with like neighbours, and to about 0.03 electron. A positive imbalance makes Vzz more positive, but uneven p orbitals, which aren't counted, often outweigh it.", "Where the asymmetry is near 1, Vzz's sign and axis say little.", "The remaining notes are on the crystal's structure and ground state.", "The crystal's relaxation began in space group I4/m with 50 atoms in the primitive cell, and didn't keep that symmetry.", "By learned potentials' estimate, a mixture with Sr₂₀CoFe₉Mo₁₀O₆₀ (from the Materials Project, space group P-1), which is not calculated here, lies about 4 meV per atom below the lowest calculated mixture of competing phases. That is too little for an estimate to count, so the energy above the hull may be too low. The estimate rests on a structure that a learned potential relaxed, and DFT didn't.", "The lowest calculated mixture of competing phases rests on the fitted energy of Co, with which that metal's compounds are usually off by 0.1 eV for each of its atoms, and seldom by over 0.3. Alloys and other metal-rich compounds of Co are left out in r²SCAN+U, and one of them might lower the mixture.", "The electrons with a U may settle in several states, and this is the lowest that a search found in this cell."]}, "run_times": {"this_property": ["r²SCAN+U single point with electric field gradients (50 atoms, 80 k-points, spin-polarised): 8.2 min on 16 vCPUs (AMD EPYC).", "r²SCAN+U single point (50 atoms, 80 k-points, spin-polarised): 9.6 min on 16 vCPUs (AMD EPYC).", "Together these used 4.7 vCPU-hours."]}}